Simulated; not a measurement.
{"formula": "Ba2MnIr3O12", "space_group": "R-3m", "property": "electric field gradients and quadrupole couplings", "method": {"name": "r²SCAN", "program": "dft", "known_error": "These runs use the DFT code's usual PAW data, as the ground state did."}, "notes": ["The gradients are for atoms at rest. Vzz is the tensor's principal value of largest size. A coupling is the size of eQVzz/h, for the isotope's tabulated quadrupole moment Q (Stone, IAEA, INDC(NDS)-0833, 2021). A site's number counts its element's sites in the structure's order.", "Spin–orbit coupling is left out, which can move the gradients at and beside Ir. In our tests it moved some heavy elements' by next to nothing, and Bi's in Bi₂Se₃ by over half.", "The gradients are those of the magnetic state, whose order, uneven filling of the orbitals or slight distortion can give a site a gradient or an asymmetry that the structure's symmetry forbids. Where it makes a site's atoms differ, the largest is given. An NQR line leaves out the hyperfine field of that order, which would split it.", "The gradient at Ir depends on how its open d shell is filled, which spin–orbit coupling, left out here, can change. In our tests on four salts of Fe with nearly degenerate d orbitals, the splittings were mostly 1.6 to 3 times too large.", "The remaining notes are on the crystal's structure and ground state.", "Without a U, r²SCAN can turn an insulating oxide or halide with moments into a metal.", "The magnetic orders were compared without spin–orbit coupling, which is strong on Ir, and can change which is lowest.", "r²SCAN can give a metal moments that are too large, or that the real one lacks, and can choose the wrong order."], "caution": "Some of these results are doubtful; see the notes after them.", "values": {"sites": {"Ba": {"Vzz_1e21_V_per_m2": -1.85, "asymmetry": 0.0, "isotope": "137Ba", "quadrupole_coupling_size_MHz": 10.6, "highest_NQR_line_MHz": 5.28}, "Mn": {"Vzz_1e21_V_per_m2": 0.76, "asymmetry": 0.0, "isotope": "55Mn", "quadrupole_coupling_size_MHz": 6.03, "highest_NQR_line_MHz": 1.81}, "Ir": {"Vzz_1e21_V_per_m2": -23.9, "asymmetry": 0.31, "Vzz_axis": "at 36° to its shortest bond (to O)", "isotope": "191Ir", "quadrupole_coupling_size_MHz": 472, "highest_NQR_line_MHz": 240}, "O1": {"Vzz_1e21_V_per_m2": 6.62, "asymmetry": 0.02, "isotope": "17O", "quadrupole_coupling_size_MHz": 4.1, "highest_NQR_line_MHz": 1.23}, "O2": {"Vzz_1e21_V_per_m2": 8.23, "asymmetry": 0.16, "isotope": "17O", "quadrupole_coupling_size_MHz": 5.1, "highest_NQR_line_MHz": 1.52}}}, "structure": {"cell": {"a": 7.043, "c": 16.964}, "sites": [["Ba", "6c", 0, 0, 0.3524], ["Mn", "3a", 0, 0, 0], ["Ir", "9d", 0.5, 0, 0.5], ["O", "18h", 0.1281, 0.8719, 0.9414], ["O", "18h", 0.1334, 0.8666, 0.2014]], "relaxed_in": "r²SCAN", "starting_structure": "a calculated one from the Alexandria database"}, "ground_state": {"method": "r²SCAN", "program": "dft", "energy_above_hull_meV_per_atom": 53, "magnetic_order": "ferrimagnetic"}, "notes_on_the_results": {"notes": ["By Löwdin's projections in the DFT code, Ir's d orbitals hold 6.71 electrons, and dxy + dx²−y² − (dxz + dyz)/2 − dz² is −0.30, with z along the axis of Vzz. These counts move charge from anions to cations, so they compare only between sites with like neighbours, and to about 0.03 electron. A positive imbalance makes Vzz more positive, but uneven p orbitals, which aren't counted, often outweigh it.", "The gradient at Ir is less sure than the known error says.", "At Ba, Mn, O1 and O2, a coarser mesh of k-points may change the gradient by up to a quarter, or by 0.04 × 10²¹ V/m² where it is small.", "The remaining notes are on the crystal's structure and ground state.", "The Mn ions lie on a symmetry axis and, by a rough count from the net moment, may have their d level partly filled. Uniform strains that split it led to no clearly lower state, but no run started from a Jahn–Teller distortion that alternates from ion to ion. So r²SCAN could have missed a gap that needs such a distortion, or an order of the orbitals or charges."]}, "run_times": {"this_property": ["r²SCAN single point with electric field gradients (18 atoms, 9×9×9 k-mesh, spin-polarised): 64 s on 16 vCPUs (Intel Xeon).", "r²SCAN single point with electric field gradients on a coarser k-mesh as a check (18 atoms, 7×7×7 k-mesh, spin-polarised): 3.0 min on 4 vCPUs (Intel Xeon).", "r²SCAN single point (18 atoms, 8×8×8 k-mesh, spin-polarised): 62 s on 16 vCPUs (AMD EPYC).", "Together these used 45 vCPU-minutes."]}}